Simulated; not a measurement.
{"film": "amorphous In–Ga–Zn oxide (In:Ga:Zn = 2:1:1)", "defect": "one H in an oxygen vacancy", "method": "Plane-wave PAW DFT in VASP 6.6.1, with the potentials In_d, Ga_d_GW, Zn, O and H, at 450 eV, in a periodic amorphous cell of about 72 metal atoms, made self-consistent at the one k-point (¼, ¼, ¼). Each run begins with a rough one in PBEsol, which in a charged cell gives a BRMIX warning, as it starts from neutral atoms. Every run is a single point at a structure that r²SCAN relaxed in our DFT code, in a cell that a learned potential had quenched. A defect's structure is a minimum from a search about one site. It needn't be the lowest there, nor its charge the stable one. The cell has one defect for about 100 O, and a uniform background cancels any charge. Its O are matched to the perfect film's by the least movement, which also names any vacant site, and a distance from the defect is from the nearest of that site and its H. r²SCAN and LAK are meta-GGAs, and HSE06 is a screened hybrid. A shift is a core electron's binding energy, as XPS sees it, less its element's mean in the perfect cell. An initial-state shift has no hole, and is that of the depth of r²SCAN's 1s level, for the metals too. A shift with the hole comes from the cost in total energy of taking an electron from one atom's O 1s, In 3d, Ga 2p or Zn 2p shell and out of the cell, while the valence electrons relax, without spin, and the atoms and the other core electrons are held. That cost less the 1s level's depth is set against its mean over eight O, or two atoms of that metal, drawn at random from the perfect cell, and the difference is added to the initial-state shift. A defect's cell is aligned with the perfect one on the levels of the half of the atoms that lie furthest from the defect. The atoms described are any hydroxyl's O, the nearest metal to any H on metal and, where electrons are trapped, the nearby metal or pair of metals whose spheres gain most s electrons in r²SCAN. Beside an H, those must also match the metals that hold the electrons in our DFT code. If that leaves no O or no metal, the most changed one is added, which is that within 4 Å whose 1s level the defect moves most, up or down. In, Ga and Zn count as bonded to O within 2.65, 2.35 and 2.5 Å, and to H within 2.45, 2.2 and 2.25, and H to O within 1.3.", "film's_making": "The film is modelled by 8 cubic, periodic and stoichiometric cells of 171 atoms, with no surface and no hydrogen of their own. A learned potential cooled each from a melt, at 10 K/ps from 1,900 to 700 K, at no pressure. r²SCAN relaxed the cells to zero pressure, though a cube keeps a shear stress of about 1 GPa, and aged them: it put a vacancy (neutral, and +2) or a proton at each O, or a hydride beside each metal atom, relaxed, undid that and relaxed again, and kept any form that was over 0.04 eV lower with no O–O or metal–metal bond. A wider search can still find lower ones. A sputtered or ALD film isn't made so, and its structure may differ.", "known_errors": "An initial-state shift can have the wrong sign beside a defect: in our first 450 or so defects, r²SCAN's hole added 0.4 to 1.0 eV at a hydroxyl, and took 0.3 to 1.0 eV from a metal with trapped electrons, 0.2 ± 0.1 from a hydride's metal and 0.1 ± 0.2 from an O beside a vacancy. Beside a charged defect that was alone, with no free carriers, the shifts would be roughly 0.2 eV higher for each positive charge and lower for each negative one, which can be 100% of them, and that isn't added. The few drawn atoms leave the zero of the shifts with a hole unsure by about 0.04 eV, or 8% of a shift of 0.5 eV. In five defects' cells, a cutoff of 600 eV or four k-points moved r²SCAN's shifts by at most 0.01 eV, or 2% of their mean size. Between gases, such shifts were within about 5% of those of PySCF with all electrons, though each metal had only two or three gases. No larger cell was tried, and no second code has repeated a film.", "lab_check": "Against hydroxyls' measured O 1s shifts in eight crystalline hydroxides and oxyhydroxides, r²SCAN's were 14% (0.16 eV) off on average, mostly too small, which passes our bar of 25%. LAK's and HSE06's were 12% off. In amorphous InGaZnO₄, ZnGa₂O₄ and ZnAl₂O₄, seven separations of O 1s from a metal's line, less the same in that metal's own oxide, were 92% (0.23 eV) off in r²SCAN, which misses that bar, though the sources themselves scatter by 0.1 to 0.3 eV. The shifts of metal–metal bonds in GaSe and InSe had the right sign and were 33% too small, but are too few for a test. No shift at a vacancy or a hydride was checked.", "series": "XPS shifts: single H atoms in oxygen vacancies in amorphous In–Ga–Zn oxide (In:Ga:Zn = 2:1:1)", "cell": {"name": "cell 6, site 140", "atoms_with_no_defect": "In36 Ga18 Zn18 O99", "side_Å": 13.0, "film's_density_g/cm³": 6.1}, "charge": "+1", "hydrogen_is": "H on metal", "metals_about_the_vacant_site_in_the_perfect_film": "InGaZn", "atoms_within_4_Å_of_the_defect_or_described_below,_by_their_numbers_in_this_cell,_xyz_in_Å": "the vacant site: -0.32 0.14 0.04; H 170: 0.00 0.00 0.00; Ga 40: 0.76 0.50 -1.31; In 9: 0.96 0.31 1.97; Zn 60: -2.86 0.31 -0.51; O 133: -2.34 -1.49 -0.97; O 159: 2.22 1.51 0.87; O 143: 0.33 -0.69 -2.77; O 101: -0.82 0.93 2.83; O 169: 0.51 2.22 -1.88; O 105: 2.55 0.12 -1.66; O 165: -3.20 0.89 1.31; O 85: 1.70 -1.51 2.35; O 161: -2.58 2.20 -1.12; O 74: -0.55 -2.94 1.50; Ga 49: -1.72 -2.90 0.09; Zn 69: -2.66 2.63 0.92; Ga 44: -2.60 0.30 2.95; In 28: 2.24 -1.82 -2.43; O 156: 2.14 -3.04 -0.68; Zn 64: 1.64 3.26 1.05; O 166: -2.60 -1.54 2.70; In 5: -1.03 -2.33 -2.96; In 13: -1.45 2.52 -2.92", "atoms": [{"line": "O 1s of atom 101", "is": "the most changed O within 4 Å", "neighbours_(and_how_many_O_each_metal_has)": "Ga at 1.90 Å (4 O), In at 2.06 Å (4 O), In at 2.14 Å (6 O)", "from_the_defect_Å": 2.94, "in_the_perfect_film": "Ga at 1.87 Å (4 O), In at 2.09 Å (5 O), In at 2.10 Å (6 O)", "moved_from_there_Å": 0.1, "initial-state_shift_in_r²SCAN_eV": 0.11, "of_which_the_change_from_the_perfect_film_eV": 0.39, "shift_with_the_hole_eV": {"r²SCAN": 0.1, "LAK": 0.12, "HSE06": 0.12}}, {"line": "Ga 2p of atom 40", "is": "the nearest metal to an H on metal", "neighbours": "O at 1.83, 1.87 and 1.92 Å; H at 1.60 Å; nearest metal In at 2.97 Å", "from_the_defect_Å": 1.6, "in_the_perfect_film": "O at 1.80, 1.85, 1.88 and 1.93 Å; nearest metal In at 2.98 Å", "moved_from_there_Å": 0.1, "initial-state_shift_in_r²SCAN_eV": 0.53, "of_which_the_change_from_the_perfect_film_eV": 0.56, "shift_with_the_hole_eV": {"r²SCAN": 0.36, "LAK": 0.37, "HSE06": 0.36}}], "other_atoms_within_4_Å": {"columns": "the atom (and its neighbours), its distance from the defect in Å, its initial-state shift in r²SCAN, and the change in that from the perfect film, in eV", "rows": ["In 9 (4 O and 1 H, was 5 O) 2.21 0.39 0.61", "Zn 60 (4 O, was 5 O) 2.61 0.14 0.42", "O 133 (In2GaZn) 2.78 0.45 0.19", "O 159 (In2Zn) 2.82 0.22 0.33", "O 143 (In3Ga) 2.87 0.54 0.07", "O 169 (In2Ga) 2.95 0.20 0.11", "O 105 (In3Ga) 3.05 0.10 0.05", "O 165 (GaZn2) 3.24 -0.11 0.22", "O 85 (In3) 3.27 -0.33 0.19", "O 161 (InGaZn2) 3.27 0.14 0.22", "O 74 (InGa2) 3.34 0.46 0.05", "Ga 49 (4 O) 3.34 0.13 0.04", "Zn 69 (4 O) 3.53 0.00 0.11", "Ga 44 (4 O) 3.71 -0.10 0.15", "In 28 (5 O) 3.78 0.46 0.02", "O 156 (In3Zn) 3.78 0.20 0.01", "Zn 64 (3 O) 3.80 0.54 0.08", "O 166 (InGa2) 3.89 0.11 0.04", "In 5 (6 O) 3.90 0.46 -0.01", "In 13 (5 O) 3.96 0.07 0.07"]}, "initial-state_shifts_in_r²SCAN_of_the_cell's_98_O": {"mean_change_from_the_perfect_film_of_the_12_within_4_Å_eV": 0.16, "greatest_eV": {"here": 0.91, "at_the_same_sites_in_the_perfect_film": 0.85}, "number_over_+0.8_eV": {"here": 1, "at_the_same_sites_in_the_perfect_film": 1}}, "rough_addition_to_the_shifts_beside_the_defect_if_it_were_alone,_with_no_background_or_free_carriers,_as_a_point_charge_in_the_film's_calculated_static_permittivity_eV": 0.19, "mean_seconds_for_one_hole_on_16_vCPUs,_with_the_last_two_starting_from_r²SCAN's_orbitals": {"the start in PBEsol": 306, "r²SCAN": 433, "LAK": 627, "HSE06": 3126}, "run_times": ["r²SCAN ground state, with core levels and field gradients, in VASP, 2 runs (171 atoms): 684 to 719 s each on 16 vCPUs (AMD EPYC).", "single points with a core hole in r²SCAN, then LAK, then HSE06, in VASP, 2 runs (171 atoms): 3,415 to 5,571 s each on 16 vCPUs (AMD EPYC).", "LAK ground state, with core levels and field gradients, in VASP (171 atoms): 648 s on 16 vCPUs (Intel Xeon).", "HSE06 ground state, with core levels and field gradients, in VASP (171 atoms): 2,700 s on 16 vCPUs (Intel Xeon)."]}